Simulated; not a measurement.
{"formula": "Y2FeSi2", "space_group": "Immm", "property": "plasma frequency and Fermi velocity", "method": {"name": "r²SCAN", "program": "The DFT code and BoltzTraP2 26.3.1", "known_error": "In our tests on 28 metals, its plasma frequencies missed the measured ones by 13% in the median and were mostly too high, most of all in the magnets Fe and FeSn, at 1.7 and 2.6 times the measured."}, "notes": ["BoltzTraP2 interpolated the bands from 846 irreducible k-points. The sums over the Fermi surface are at 300 K, without spin–orbit coupling, averaged over magnetic domains. The plasma frequency is Drude's, unscreened. All electrons are taken to have one mean free path λ, which isn't calculated. Correlations that make electrons heavier are left out.", "These are the figures of the magnetic order that is given, and can change much with that order.", "The remaining notes are on the crystal's structure and ground state.", "r²SCAN puts the magnetic metals Cr, Fe and Co too low in energy beside many of their compounds, so one that has been made can seem unstable, most of all where that element is among its competing phases.", "r²SCAN can give a metal moments that are too large, or that the real one lacks, and can choose the wrong order."], "caution": "The crystal's structure or ground state is in some doubt; see the notes after the results.", "structure": {"cell": {"a": 4.001, "b": 5.554, "c": 8.833}, "sites": [["Y", "4i", 0, 0, 0.3044], ["Fe", "2b", 0, 0.5, 0.5], ["Si", "4g", 0, 0.232, 0]], "relaxed_in": "r²SCAN", "starting_structure": "a calculated one from the Alexandria database"}, "values": {"plasma_frequency_eV": 2.0, "rms_fermi_velocity_1e5_m_per_s": 2.71, "resistivity_times_mean_free_path_1e-16_ohm_m2": 36.8, "lowest_plasma_frequency_eV": 1.66, "highest_plasma_frequency_eV": 2.32, "resistivity_times_mean_free_path_along_best_axis_1e-16_ohm_m2": 29.4, "resistivity_times_mean_free_path_along_worst_axis_1e-16_ohm_m2": 56.6}, "ground_state": {"method": "r²SCAN", "program": "dft", "energy_above_hull_meV_per_atom": 65, "magnetic_order": "antiferromagnetic"}, "notes_on_the_results": {"notes": ["The plasma frequency is 2.32 eV along a, 1.96 along b and 1.66 along c, with a root mean square of 2.00. On their own k-mesh, these sums have 0.41 states per eV and atom at the Fermi level.", "The resistivity times λ is 29.4 × 10⁻¹⁶ Ω m² along a, 33.5 along b and 56.6 along c, with a harmonic mean of 36.8.", "The remaining notes are on the crystal's structure and ground state.", "Another structure of this formula, one from the Materials Project in space group C2/m, lies 42 meV per atom below the crystal."]}, "run_times": {"this_property": ["r²SCAN single point with band energies, 5 runs (10 atoms, 450 k-points, spin-polarised): from 22 s to 48 s (both of those: bands at 320 k-points) on 16 vCPUs (Intel Xeon), summing to 2.8 min.", "BoltzTraP2, band interpolation and Boltzmann transport, 3 runs (10 atoms, 10 bands): from 3 s (115 irreducible k-points) to 6 s (846 irreducible k-points) on 4 vCPUs (Intel Xeon), summing to 13 s.", "Together these used 46 vCPU-minutes."]}}